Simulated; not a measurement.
{"formula": "BaMn3(PO4)3", "space_group": "Imma", "property": "electric field gradients and quadrupole couplings", "method": {"name": "r²SCAN+U (U = 1.7 eV on Mn)", "program": "dft", "known_error": "In our tests on 74 crystals, none a known magnet or with a U, 83 quadrupole couplings lay typically 10% from the measured ones, but small ones can be far off, and in four salts with nearly degenerate d orbitals Fe's Mössbauer splittings were mostly 1.6 to 3 times too large."}, "notes": ["The gradients are for atoms at rest. Vzz is the tensor's principal value of largest size. A coupling is the size of eQVzz/h, for the isotope's tabulated quadrupole moment Q (Stone, IAEA, INDC(NDS)-0833, 2021). A site's number counts its element's sites in the structure's order.", "The gradients are those of the magnetic state, whose order, uneven filling of the orbitals or slight distortion can give a site a gradient or an asymmetry that the structure's symmetry forbids. Where it makes a site's atoms differ, the largest is given. An NQR line leaves out the hyperfine field of that order, which would split it.", "The remaining notes are on the crystal's structure and ground state.", "In our tests on oxides of divalent Mn or Ni, the gap in r²SCAN with a U was mostly too narrow, by up to 1.8 eV.", "r²SCAN+U can choose the wrong magnetic order, or give one to a crystal that really has none."], "caution": "Some of these results are doubtful; see the notes after them.", "structure": {"cell": {"a": 10.407, "b": 14.005, "c": 6.729}, "sites": [["Ba", "4e", 0, 0.25, 0.3871], ["Mn", "4a", 0, 0, 0], ["Mn", "8g", 0.25, 0.6322, 0.25], ["P", "4e", 0, 0.25, 0.8995], ["P", "8g", 0.25, 0.0707, 0.25], ["O", "8h", 0, 0.1598, 0.0263], ["O", "8i", 0.1183, 0.25, 0.7581], ["O", "16j", 0.1381, 0.0018, 0.7999], ["O", "16j", 0.2113, 0.1304, 0.4287]], "relaxed_in": "r²SCAN+U (U = 1.7 eV on Mn)", "starting_structure": "a measured one from the Crystallography Open Database"}, "values": {"sites": {"Ba": {"Vzz_1e21_V_per_m2": 8.9, "asymmetry": 0.19, "isotope": "137Ba", "quadrupole_coupling_size_MHz": 50.8, "highest_NQR_line_MHz": 25.5}, "Mn1": {"Vzz_1e21_V_per_m2": 2.74, "asymmetry": 0.41, "Vzz_axis": "at 47° to its shortest bond (to O)", "isotope": "55Mn", "quadrupole_coupling_size_MHz": 21.9, "highest_NQR_line_MHz": 6.36}, "Mn2": {"Vzz_1e21_V_per_m2": 2.95, "asymmetry": 0.76, "Vzz_axis": "at 51° to its shortest bond (to O)", "isotope": "55Mn", "quadrupole_coupling_size_MHz": 23.5, "highest_NQR_line_MHz": 6.48}, "P1": {"Vzz_1e21_V_per_m2": -1.72, "asymmetry": 0.7}, "P2": {"Vzz_1e21_V_per_m2": -3.52, "asymmetry": 0.69}, "O1": {"Vzz_1e21_V_per_m2": 8.69, "asymmetry": 0.32, "isotope": "17O", "quadrupole_coupling_size_MHz": 5.38, "highest_NQR_line_MHz": 1.58}, "O2": {"Vzz_1e21_V_per_m2": 7.67, "asymmetry": 0.48, "isotope": "17O", "quadrupole_coupling_size_MHz": 4.75, "highest_NQR_line_MHz": 1.37}, "O3": {"Vzz_1e21_V_per_m2": 9.3, "asymmetry": 0.91, "isotope": "17O", "quadrupole_coupling_size_MHz": 5.76, "highest_NQR_line_MHz": 1.54}, "O4": {"Vzz_1e21_V_per_m2": 9.03, "asymmetry": 0.31, "isotope": "17O", "quadrupole_coupling_size_MHz": 5.59, "highest_NQR_line_MHz": 1.65}}}, "ground_state": {"method": "r²SCAN+U", "program": "dft", "energy_above_hull_meV_per_atom": 0, "magnetic_order": "ferromagnetic", "kind_of_order_is_decided_in_this_method": false}, "notes_on_the_results": {"notes": ["By Löwdin's projections, Mn1's d orbitals hold 4.96 electrons, and dxy + dx²−y² − (dxz + dyz)/2 − dz² is +0.19, with z along the axis of Vzz; Mn2's d orbitals hold 5.18 electrons, and dxy + dx²−y² − (dxz + dyz)/2 − dz² is +0.02, with z along the axis of Vzz. These counts move charge from anions to cations, so they compare only between sites with like neighbours, and to about 0.03 electron. A positive imbalance makes Vzz more positive, but uneven p orbitals, which aren't counted, often outweigh it.", "Where the asymmetry is near 1, Vzz's sign and axis say little.", "The remaining notes are on the crystal's structure and ground state.", "The magnetic order is undecided, since the lowest states are too close to rank with confidence.", "The gap depends on the order: in r²SCAN+U and on the same k-points, another state, with opposed spins and no net moment, has a gap that is 0.09 eV wider.", "The electrons with a U may settle in several states, and this is the lowest that a search found in this cell."]}, "run_times": {"this_property": ["r²SCAN+U single point with electric field gradients (38 atoms, 96 k-points, spin-polarised): 61 s on 16 vCPUs (AMD EPYC).", "r²SCAN+U single point (38 atoms, 96 k-points, spin-polarised): 72 s on 16 vCPUs (AMD EPYC).", "Together these used 35 vCPU-minutes."]}}